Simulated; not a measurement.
{"formula": "Ga0.733Mo0.267As", "space_group": "F-43m", "property": "random alloy", "of": {"alloy": "Ga1-xMoxAs", "x": 0.267}, "method": {"name": "r²SCAN on a special quasirandom cell of 60 atoms, at 0 K and without the entropy of mixing", "program": "The DFT code, and icet 4.0 for the arrangement", "known_error": "We have no test on such alloys, and in our tests on eight alloys of two metals, the mixing energy missed the measured or fitted one by 17 meV per atom on average, and by 48 in Cu–Au."}, "notes": ["The cell's spins were started in the ferromagnetic order that was found for MoAs. No other start was tried, so a lower state may exist, and a real alloy's spins may be disordered. The mixing energy is taken from each end member's own lowest state, which for GaAs has no moments.", "In our tests on metals, r²SCAN made strong magnets' moments 14% too large on average, and gave moments to many that have no magnetic order, which can also shift a mixing energy.", "Without a U, r²SCAN's gap in a compound with moments on an open d shell can be several times too narrow, or missing.", "The distances are means over each shared site's 4 nearest atoms."], "caution": "Some of these results are doubtful; see the notes after them.", "values": {"mixing_energy_meV_per_atom": 74.9, "interaction_parameter_eV_per_shared_site": 0.766, "formation_energy_eV_per_atom": -0.133, "net_spin_moment_μB_per_atom": 0.33, "mean_sizes_of_spin_moments_in_atomic_spheres_μB": {"Mo": 1.61}, "density_g_per_cm3": 5.45, "volume_Å3_per_atom": 23.09, "volume_above_vegards_law_percent": 0.8, "mean_nearest_neighbour_distances_Å": {"Ga–As": 2.46, "Mo–As": 2.5}}, "structure": {"cell": {"a": 5.696}, "sites": [[{"Ga": 0.733, "Mo": 0.267}, "4a", 0, 0, 0], ["As", "4c", 0.25, 0.25, 0.25]], "relaxed_in": "r²SCAN", "starting_structure": "one between the relaxed GaAs and MoAs, both begun in the structure of GaAs, which is a measured one from the Crystallography Open Database"}, "ground_state": {"method": "r²SCAN", "program": "dft", "energy_above_hull_meV_per_atom": 282}, "notes_on_the_results": {"notes": ["Those differ slightly, which adds to the error of any difference between the runs, and can by itself fail a check.", "The cell has no gap in r²SCAN, so HSE06 wasn't run.", "By a learned potential, MoAs would distort in this structure and gain 573 meV per atom. Its energy and volume leave that out, while the alloy's cell was free to distort, so the mixing energy may be too low, and the departure from Vegard's law may be the distortion's.", "Among measured and predicted phases the hull is of GaAs (F-43m), Mo5As4 (I4/m) and Mo2As3 (C2/m), and lies 207 meV per atom below the end members in this structure, from which the mixing energy is taken.", "The mixing energy takes the end members on the cell's own k-points, and would be 74.3 meV per atom with them on their usual meshes. In our tests on small cells of metals, the k-points left errors of up to 4 meV per atom in the mixing energy.", "The structure is the supercell's average, in GaAs's symmetry, and the atoms lie up to 0.31 Å from its sites. A learned potential took the relaxation's first steps, and DFT finished it.", "The formation energy is relative to bcc Mo, α-Ga and black As (not its usual form)."]}, "run_times": {"this_property": ["r²SCAN single point, 2 runs (2 atoms): 4 s (9×9×9 k-mesh) and 11 s (6×6×6 k-mesh, spin-polarised) on 4 vCPUs (Intel Xeon).", "r²SCAN relaxation (2 atoms, 7×7×7 k-mesh, 4 steps): 10 s on 4 vCPUs (Intel Xeon).", "r²SCAN single point with band energies, 2 runs (2 atoms, 8×8×8 k-mesh): 6 s (bands at 2 k-points) and 14 s (bands at 96 k-points) on 4 vCPUs (Intel Xeon).", "The learned potential PET-MAD, first guess at the structure, which DFT may not use (2 atoms): 9 s on 4 vCPUs (AMD EPYC).", "r²SCAN single point, 14 runs: from 5 s (2 atoms, 5×5×5 k-mesh, spin-polarised) to 26 s (2 atoms, 2,400 k-points) on 4 vCPUs, summing to 2.5 min.", "r²SCAN single point, 2 runs (spin-polarised): 22 s (2 atoms, 2,400 k-points) and 7.9 min (60 atoms, 80 k-points) on 16 vCPUs (AMD EPYC).", "r²SCAN relaxation, 7 runs: from 7 s (2 atoms, 9×9×9 k-mesh, spin-polarised, 2 steps) to 19 s (2 atoms, 17×17×17 k-mesh, spin-polarised, 4 steps) on 4 vCPUs, summing to 84 s.", "r²SCAN relaxation, 6 runs: from 12 s (8 atoms, 392 k-points, 5 steps) to 8.9 min (60 atoms, 36 k-points, spin-polarised, 6 steps) on 16 vCPUs (AMD EPYC), summing to 11 min.", "r²SCAN relaxation, 8 runs: from 13 s (2 atoms, 2,000 k-points, 5 steps) to 7.3 min (8 atoms, 256 k-points, spin-polarised, 20 steps) on 16 vCPUs (AMD EPYC), summing to 23 min.", "r²SCAN single point, 2 runs (spin-polarised): 41 s (4 atoms, 2,704 k-points) and 45 s (8 atoms, 432 k-points) on 16 vCPUs (AMD EPYC).", "r²SCAN single point with band energies (2 atoms, 17×17×17 k-mesh, bands at 145 k-points, spin-polarised): 15 s on 4 vCPUs (Intel Xeon).", "r²SCAN single point with band energies, 5 runs (60 atoms, 80 k-points, spin-polarised): from 7.2 min (bands at 15 k-points) to 24 min (bands at 126 k-points) on 16 vCPUs (AMD EPYC), summing to 64 min.", "The learned potential PET-OMat, relaxations of the shaken end members, with the choice of their supercell (60 atoms): 2.5 min on 4 vCPUs (AMD EPYC).", "icet and the learned potential PET-OMat, search for a special quasirandom structure, and its relaxation to start DFT from (60 atoms): 2.0 min on 4 vCPUs (AMD EPYC).", "Together these used 29 vCPU-hours.", "Its runs, timed or not, include those on its pure end members."]}}